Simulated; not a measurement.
{"series": "AlN with 8 Zn on cation sites and 8 X on cation sites, in a cell of 48 formula units, as a film at -3% strain", "what_changes": "the element X", "about": "These values are gathered from the members' own records, and the series may have further members that aren't given here. A pair of members is compared in the methods that have both. The methods disagree on it if two put it in opposite orders, each by more than any stated margin, and it's otherwise too close to tell if one is within that margin. Signs are counted likewise. A percentage is null where the mean size is within the margin. Agreement between methods doesn't show that they're right.", "quantities": [{"quantity": "the wurtzite phase's gap, in eV", "methods_and_checks": ["DFT, from structures that the learned potential PET-MAD proposed. Each semilocal functional has its own relaxations, and any other method is a single point on those of r²SCAN+rVV10. A film is a bulk cell, strained from its own composition's stress-free wurtzite phase. The gap counts a defect's level. The nearest checks against measurements follow. The HSE06 gap, against AlScN, AlBN, AlYN and ZnMgO films: 12% off on 13 values (mark 10%); the changes are 39% off; 7 of 8 go the right way. This missed our marks."], "members": [{"member": "Ti", "r²SCAN+rVV10": 1.38, "r²SCAN": 1.39, "PBEsol": 1.15, "LDA": 1.12, "HSE06": 2.27}, {"member": "Zr", "r²SCAN+rVV10": 2.04, "r²SCAN": 2.06, "PBEsol": 1.7, "LDA": 1.67, "HSE06": 2.81}, {"member": "Hf", "r²SCAN+rVV10": 2.13, "r²SCAN": 2.16, "PBEsol": 1.76, "LDA": 1.73, "HSE06": 2.91}, {"member": "Si", "r²SCAN+rVV10": 3.14, "r²SCAN": 3.15, "PBEsol": 2.54, "LDA": 2.77, "HSE06": 4.03}], "agreement": {"margin": 0.03, "all methods": {"on_each_member's_sign": {"agree": 4, "disagree": 0}, "on_each_pair's_order": {"agree": 6, "disagree": 0}}, "r²SCAN against r²SCAN+rVV10": {"on_each_member's_sign": {"agree": 4, "disagree": 0}, "on_each_pair's_order": {"agree": 6, "disagree": 0}, "mean_difference": 0.0175, "mean_absolute_difference_as_percent_of_the_mean_size": 0.8, "mean_absolute_difference_in_changes_between_members_as_percent_of_their_mean_size": 1.3}, "PBEsol against r²SCAN+rVV10": {"on_each_member's_sign": {"agree": 4, "disagree": 0}, "on_each_pair's_order": {"agree": 6, "disagree": 0}, "mean_difference": -0.385, "mean_absolute_difference_as_percent_of_the_mean_size": 17.7, "mean_absolute_difference_in_changes_between_members_as_percent_of_their_mean_size": 21.2}, "LDA against r²SCAN+rVV10": {"on_each_member's_sign": {"agree": 4, "disagree": 0}, "on_each_pair's_order": {"agree": 6, "disagree": 0}, "mean_difference": -0.35, "mean_absolute_difference_as_percent_of_the_mean_size": 16.1, "mean_absolute_difference_in_changes_between_members_as_percent_of_their_mean_size": 7.8}, "HSE06 against r²SCAN+rVV10": {"on_each_member's_sign": {"agree": 4, "disagree": 0}, "on_each_pair's_order": {"agree": 6, "disagree": 0}, "mean_difference": 0.833, "mean_absolute_difference_as_percent_of_the_mean_size": 38.3, "mean_absolute_difference_in_changes_between_members_as_percent_of_their_mean_size": 8.8}}}, {"quantity": "the barrier to uniform reversal by the layered hexagonal structure, in meV per formula unit", "methods_and_checks": ["DFT, from structures that the learned potential PET-MAD proposed. Each semilocal functional has its own relaxations, and any other method is a single point on those of r²SCAN+rVV10. A film is a bulk cell, strained from its own composition's stress-free wurtzite phase. A barrier is its top over the starting state, so it leaves out the larger climb from any lower structure on the way. Barriers have no measured values. The nearest checks against measurements follow, for r²SCAN+rVV10. The steepest slope of a uniform reversal's energy against its polarisation, in stress-free cells, against alloy films' coercive fields: 4.0 times as large on 9 values (mark 50%). This missed our marks. In clamped AlScN it's 6 times. Films switch by nuclei and moving walls. That slope's relative changes, against those of coercive fields: the changes are 39% off; 12 of 14 go the right way. This met our marks."], "members": [{"member": "Ti", "r²SCAN+rVV10": 565.2, "r²SCAN": 564.0, "PBEsol": 527.4, "LDA": 542.8, "HSE06": 564.6}, {"member": "Zr", "r²SCAN+rVV10": 509.5, "r²SCAN": 505.5, "PBEsol": 473.2, "LDA": 487.5, "HSE06": 505.0}, {"member": "Hf", "r²SCAN+rVV10": 522.0, "r²SCAN": 517.3, "PBEsol": 488.7, "LDA": 503.8, "HSE06": 520.2}, {"member": "Si", "r²SCAN+rVV10": 689.5, "r²SCAN": 678.2, "PBEsol": 658.0, "LDA": 682.8, "HSE06": 687.3}], "agreement": {"margin": 2.0, "all methods": {"on_each_member's_sign": {"agree": 4, "disagree": 0}, "on_each_pair's_order": {"agree": 6, "disagree": 0}}, "r²SCAN against r²SCAN+rVV10": {"on_each_member's_sign": {"agree": 4, "disagree": 0}, "on_each_pair's_order": {"agree": 6, "disagree": 0}, "mean_difference": -5.3, "mean_absolute_difference_as_percent_of_the_mean_size": 0.9, "mean_absolute_difference_in_changes_between_members_as_percent_of_their_mean_size": 5.3}, "PBEsol against r²SCAN+rVV10": {"on_each_member's_sign": {"agree": 4, "disagree": 0}, "on_each_pair's_order": {"agree": 6, "disagree": 0}, "mean_difference": -34.7, "mean_absolute_difference_as_percent_of_the_mean_size": 6.1, "mean_absolute_difference_in_changes_between_members_as_percent_of_their_mean_size": 3.8}, "LDA against r²SCAN+rVV10": {"on_each_member's_sign": {"agree": 4, "disagree": 0}, "on_each_pair's_order": {"agree": 6, "disagree": 0}, "mean_difference": -17.3, "mean_absolute_difference_as_percent_of_the_mean_size": 3.0, "mean_absolute_difference_in_changes_between_members_as_percent_of_their_mean_size": 8.7}, "HSE06 against r²SCAN+rVV10": {"on_each_member's_sign": {"agree": 4, "disagree": 0}, "on_each_pair's_order": {"agree": 6, "disagree": 0}, "mean_difference": -2.28, "mean_absolute_difference_as_percent_of_the_mean_size": 0.4, "mean_absolute_difference_in_changes_between_members_as_percent_of_their_mean_size": 2.1}}}, {"quantity": "the barrier on the lowest free path found, in meV per formula unit", "methods_and_checks": ["DFT, from structures that the learned potential PET-MAD proposed. Each semilocal functional has its own relaxations, and any other method is a single point on those of r²SCAN+rVV10. A film is a bulk cell, strained from its own composition's stress-free wurtzite phase. A barrier is its top over the starting state, so it leaves out the larger climb from any lower structure on the way. On a free path the rows of atoms needn't reverse in step, so its barrier depends on the cell's size. The main method is r²SCAN+rVV10. The other methods have only the saddle that is highest in the main one. Barriers have no measured values. The nearest checks against measurements follow, for r²SCAN+rVV10. The steepest slope of a uniform reversal's energy against its polarisation, in stress-free cells, against alloy films' coercive fields: 4.0 times as large on 9 values (mark 50%). This missed our marks. In clamped AlScN it's 6 times. Films switch by nuclei and moving walls. That slope's relative changes, against those of coercive fields: the changes are 39% off; 12 of 14 go the right way. This met our marks."], "members": [{"member": "Ti", "note": "Its own record lists a doubt. In LDA no saddle was found near the free path's top, so it has no value there.", "r²SCAN+rVV10": 89.6, "r²SCAN": 85.1, "PBEsol": 86.2, "HSE06": 84.1}, {"member": "Zr", "r²SCAN+rVV10": 64.0, "r²SCAN": 59.7, "PBEsol": 62.2, "LDA": 64.4, "HSE06": 58.2}, {"member": "Hf", "r²SCAN+rVV10": 70.0, "r²SCAN": 65.7, "PBEsol": 68.6, "LDA": 71.6, "HSE06": 61.5}, {"member": "Si", "r²SCAN+rVV10": 99.2, "r²SCAN": 93.9, "PBEsol": 98.0, "LDA": 103.5, "HSE06": 94.0}], "agreement": {"margin": 2.0, "all methods": {"on_each_member's_sign": {"agree": 4, "disagree": 0}, "on_each_pair's_order": {"agree": 6, "disagree": 0}}, "r²SCAN against r²SCAN+rVV10": {"on_each_member's_sign": {"agree": 4, "disagree": 0}, "on_each_pair's_order": {"agree": 6, "disagree": 0}, "mean_difference": -4.6, "mean_absolute_difference_as_percent_of_the_mean_size": 5.7, "mean_absolute_difference_in_changes_between_members_as_percent_of_their_mean_size": 2.6}, "PBEsol against r²SCAN+rVV10": {"on_each_member's_sign": {"agree": 4, "disagree": 0}, "on_each_pair's_order": {"agree": 6, "disagree": 0}, "mean_difference": -1.95, "mean_absolute_difference_as_percent_of_the_mean_size": 2.4, "mean_absolute_difference_in_changes_between_members_as_percent_of_their_mean_size": 5.6}, "HSE06 against r²SCAN+rVV10": {"on_each_member's_sign": {"agree": 4, "disagree": 0}, "on_each_pair's_order": {"agree": 6, "disagree": 0}, "mean_difference": -6.25, "mean_absolute_difference_as_percent_of_the_mean_size": 7.7, "mean_absolute_difference_in_changes_between_members_as_percent_of_their_mean_size": 8.1}, "LDA against r²SCAN+rVV10": {"on_each_member's_sign": {"agree": 3, "disagree": 0}, "on_each_pair's_order": {"agree": 3, "disagree": 0}, "mean_difference": 2.1, "mean_absolute_difference_as_percent_of_the_mean_size": 2.7, "mean_absolute_difference_in_changes_between_members_as_percent_of_their_mean_size": 11.1}}}, {"quantity": "the polarisation that reverses by the layered hexagonal structure, in μC/cm²", "methods_and_checks": ["DFT, from structures that the learned potential PET-MAD proposed. Each semilocal functional has its own relaxations, and any other method is a single point on those of r²SCAN+rVV10. A film is a bulk cell, strained from its own composition's stress-free wurtzite phase. The nearest checks against measurements follow, for r²SCAN+rVV10. The polarisation, against the remanent one of AlScN, AlBN, AlYN, AlGdN, GaScN and ZnMgO films: 7% off on 15 values (mark 10%); the changes are 37% off; 6 of 6 go the right way. This met our marks."], "members": [{"member": "Ti", "r²SCAN+rVV10": 143.8, "r²SCAN": 143.3, "PBEsol": 143.5, "LDA": 146.0}, {"member": "Zr", "r²SCAN+rVV10": 135.9, "r²SCAN": 135.5, "PBEsol": 135.4, "LDA": 137.5}, {"member": "Hf", "r²SCAN+rVV10": 137.4, "r²SCAN": 136.9, "PBEsol": 137.0, "LDA": 139.2}, {"member": "Si", "r²SCAN+rVV10": 152.4, "r²SCAN": 151.7, "PBEsol": 151.9, "LDA": 154.8}], "agreement": {"margin": 0.3, "all methods": {"on_each_member's_sign": {"agree": 4, "disagree": 0}, "on_each_pair's_order": {"agree": 6, "disagree": 0}}, "r²SCAN against r²SCAN+rVV10": {"on_each_member's_sign": {"agree": 4, "disagree": 0}, "on_each_pair's_order": {"agree": 6, "disagree": 0}, "mean_difference": -0.525, "mean_absolute_difference_as_percent_of_the_mean_size": 0.4, "mean_absolute_difference_in_changes_between_members_as_percent_of_their_mean_size": 1.6}, "PBEsol against r²SCAN+rVV10": {"on_each_member's_sign": {"agree": 4, "disagree": 0}, "on_each_pair's_order": {"agree": 6, "disagree": 0}, "mean_difference": -0.425, "mean_absolute_difference_as_percent_of_the_mean_size": 0.3, "mean_absolute_difference_in_changes_between_members_as_percent_of_their_mean_size": 1.3}, "LDA against r²SCAN+rVV10": {"on_each_member's_sign": {"agree": 4, "disagree": 0}, "on_each_pair's_order": {"agree": 6, "disagree": 0}, "mean_difference": 2.0, "mean_absolute_difference_as_percent_of_the_mean_size": 1.4, "mean_absolute_difference_in_changes_between_members_as_percent_of_their_mean_size": 5.0}}}]}